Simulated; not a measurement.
{"formula": "CuRh2S4", "space_group": "Fd-3m", "property": "electric field gradients and quadrupole couplings", "method": {"name": "r²SCAN", "program": "dft", "known_error": "In our tests on 74 crystals, 83 quadrupole couplings of various elements lay typically 10% from the measured ones, and within 25% four times in five, though small ones can be far off."}, "notes": ["The gradients are for atoms at rest. Vzz is the tensor's principal value of largest size. A coupling is the size of eQVzz/h, for the isotope's tabulated quadrupole moment Q (Stone, IAEA, INDC(NDS)-0833, 2021)."], "caution": "Some of these results are doubtful; see the notes after them.", "values": {"sites": {"Cu": {"Vzz_1e21_V_per_m2": 0.0}, "Rh": {"Vzz_1e21_V_per_m2": -4.79, "asymmetry": 0.0}, "S": {"Vzz_1e21_V_per_m2": -0.65, "asymmetry": 0.0, "Vzz_axis": "along ⟨111⟩ (towards a neighbouring Cu)", "isotope": "33S", "quadrupole_coupling_size_MHz": 1.09, "highest_NQR_line_MHz": 0.543}}}, "structure": {"origin_choice": 2, "cell": {"a": 9.804}, "sites": [["Cu", "8a", 0.125, 0.125, 0.125], ["Rh", "16d", 0.5, 0.5, 0.5], ["S", "32e", 0.2588, 0.2588, 0.2588]], "relaxed_in": "r²SCAN", "starting_structure": "a measured one from the Crystallography Open Database"}, "ground_state": {"method": "r²SCAN", "program": "dft", "energy_above_hull_meV_per_atom": 0, "magnetic_order": "none"}, "notes_on_the_results": {"notes": ["By Löwdin's projections, S's p orbital along the axis of Vzz holds 1.55 electrons, and the two across it 1.48 each on average. These counts move charge from anions to cations, so they compare only between sites with like neighbours, and to about 0.03 electron. So small an imbalance says little about the gradient.", "At Rh, a coarser mesh of k-points may change the gradient by up to a quarter, or by 0.04 × 10²¹ V/m² where it is small."]}, "run_times": {"this_property": ["r²SCAN single point with electric field gradients, 2 runs (14 atoms): 8 s (7×7×7 k-mesh) and 14 s (9×9×9 k-mesh) on 4 vCPUs (AMD EPYC).", "r²SCAN single point (14 atoms, 7×7×7 k-mesh): 9 s on 4 vCPUs (AMD EPYC).", "Together these used 2.1 vCPU-minutes."]}}